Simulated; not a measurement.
{"formula": "ZnZrNb2O8", "space_group": "P2", "property": "elastic stiffness", "method": {"name": "r²SCAN, from the stresses under strains of about 1% with the atoms relaxed, at 0 K", "program": "dft", "known_error": "In our tests of r²SCAN on semiconductors and insulators without moments, the bulk modulus was typically 6% from the measured one (167 crystals), and the shear modulus 4%, mostly too high (57)."}, "notes": ["The constants are the independent ones, in Voigt's notation, with x along a and y in the plane of a and b.", "The first three moduli are a polycrystal's, as Hill's means of Reuss's and Voigt's bounds, and they give the sound speeds and the Debye temperature. The hydrostatic bulk modulus is a single crystal's, in the limit of zero pressure. The minimum conductivity is Cahill's estimate of what vibrations alone would carry in the same solid fully disordered, at high temperature, and isn't the crystal's.", "An elastically stable crystal can still have unstable vibrations.", "The remaining notes are on the crystal's structure and ground state.", "In a wide-gap oxide of Ti, V, Nb, Ta, Mo or W, the gap in r²SCAN is typically 0 to 15% below the measured edge of absorption, by our tests."], "structure": {"cell": {"a": 4.822, "b": 5.733, "c": 5.06, "beta": 91.12}, "sites": [["Zn", "1a", 0, 0, 0], ["Zr", "1b", 0, 0.3766, 0.5], ["Nb", "1c", 0.5, 0.5244, 0], ["Nb", "1d", 0.5, 0.8899, 0.5], ["O", "2e", 0.233, 0.0843, 0.3406], ["O", "2e", 0.2424, 0.3191, 0.838], ["O", "2e", 0.2771, 0.5901, 0.3168], ["O", "2e", 0.285, 0.8039, 0.8114]], "relaxed_in": "r²SCAN", "starting_structure": "a calculated one from the Materials Project"}, "values": {"bulk_modulus_GPa": 166, "shear_modulus_GPa": 55.4, "young_modulus_GPa": 149, "poisson_ratio": 0.35, "elastically_stable": true, "elastic_constants_GPa": {"C11": 278, "C12": 130, "C13": 149, "C22": 207, "C23": 97.7, "C33": 290, "C44": 55.8, "C55": 85.8, "C66": 29.4, "C15": -1.4, "C25": -17.1, "C35": 8.8, "C46": -10.5}, "density_g_per_cm3": 5.59, "hydrostatic_bulk_modulus_GPa": 161, "bulk_modulus_bounds_GPa": [161, 170], "shear_modulus_bounds_GPa": [50.0, 60.7], "universal_anisotropy_index": 1.1, "bulk_over_shear_modulus": 2.99, "young_moduli_along_x_y_z_GPa": [165, 139, 203], "linear_compressibilities_along_x_y_z_per_TPa": [1.1, 3.37, 1.74], "longitudinal_sound_speed_km_per_s": 6.55, "transverse_sound_speed_km_per_s": 3.15, "mean_sound_speed_km_per_s": 3.54, "debye_temperature_K": 465, "minimum_lattice_thermal_conductivity_W_per_m_K": 1.4}, "ground_state": {"method": "r²SCAN", "program": "dft", "energy_above_hull_meV_per_atom": 17, "magnetic_order": "none"}, "run_times": {"this_property": ["r²SCAN relaxation in a fixed cell for the elastic constants, 9 runs (12 atoms, 150 k-points): from 11 s (1 step) to 86 s (6 steps) on 4 vCPUs, summing to 8.5 min."]}}